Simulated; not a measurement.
{"formula": "Sn3GeO8", "space_group": "Immm", "property": "point defect", "of": {"defect": "Ge vacancy"}, "method": {"name": "HSE06 supercell at one k-point, with the atoms relaxed from where r²SCAN left them after a search in PBEsol, and corrected for its size, with r²SCAN's changes of energy in a larger supercell of 252 atoms", "program": "VASP 6.6.1, with our DFT code for the band gap and the permittivities, and pydefect 0.10.1 for the correction", "known_error": "This sort of defect wasn't checked systematically, but donors' levels deeper than 0.1 eV were 0.3 eV from measured ones on average, and anion vacancies' 0.5 eV; those tests had no larger supercell and no relaxation in the hybrid."}, "notes": ["Charges from +4 to −4 were calculated, in a supercell of 96 atoms whose images lie 11.2 Å apart. There, at one mean-value k-point, away from Γ, VASP relaxed 54 defect structures with PBEsol, and then, with r²SCAN, the best at each charge that the defect held. A relaxation stops, often at its first step in the second functional, once it is predicted to gain under 4 meV more in the first or 8 meV in the second, and that gain is counted. One that runs out of steps may have up to 50 meV left. The size correction (after Kumagai and Oba) uses a static permittivity of 10.2 to 13.8 by axis.", "The remaining notes are on the crystal's structure and ground state.", "The gap of an oxide of Zn, Cd, In or tetravalent Sn in r²SCAN is often half the real one."], "caution": "Some of these results are doubtful; see the notes after them.", "values": {"stable_charges": null, "transition_levels": null}, "structure": {"cell": {"a": 6.239, "b": 6.609, "c": 6.627}, "sites": [["Sn", "2a", 0, 0, 0], ["Sn", "4f", 0.2494, 0.5, 0], ["Ge", "2b", 0, 0.5, 0.5], ["O", "4g", 0, 0.3028, 0], ["O", "4h", 0, 0.2028, 0.5], ["O", "8m", 0.2675, 0, 0.1874]], "relaxed_in": "r²SCAN", "starting_structure": "an ordered model of a disordered alloy, made by putting other elements into a structure from the Materials Project or the Crystallography Open Database and relaxing it with the learned potential PET-OMat"}, "ground_state": {"method": "r²SCAN", "program": "our DFT code", "energy_above_hull_meV_per_atom": 35, "magnetic_order": "none"}, "notes_on_the_results": {"notes": ["VASP then relaxed the perfect cell and ten of the defect's structures in HSE06, on the same lattice. The perfect cell's atoms moved by up to 0.01 Å, which gained 0.01 eV, and the defect's structures were given the same moves beforehand. The valence-band top is the perfect cell's highest level, moved by r²SCAN's step from its k-point to the true top. The gap of 2.89 eV is HSE06's by our DFT code on r²SCAN's structure, plus the 0.02 eV by which relaxing widened it at the cell's k-point. These values leave out spin–orbit coupling, which hardly changes the ground state's gap.", "With r²SCAN, VASP also relaxed the states that are stable or nearly so in a larger supercell, of 252 atoms whose images lie 14.6 Å apart, and corrected them likewise. That changed their energies by −0.20 eV at +2, −0.05 eV at +1, +0.01 eV at 0, +0.03 eV at −1, −0.04 eV at −2, −0.13 eV at −3 and −0.10 eV at −4. HSE06 wasn't run in that cell, and its energies at those charges are given the same changes. A still larger cell might move a level by up to as much again, either way.", "Its levels in HSE06 aren't settled, since not every run finished soundly.", "Counting from the valence-band top, the study from r²SCAN's energies, in HSE06's gap of 2.87 eV on r²SCAN's structure, has (+2/+1) at 0.54 eV; (+1/0) at 1.24 eV; (0/−2) at 1.90 eV; (−2/−3) at 1.99 eV; (−3/−4) at 2.41 eV.", "These further numbers aren't settled. By HSE06's own states, at +4, +3, +2, +1, 0, −1, −2, −3 and −4, (+3/+1) lies 0.15 eV above the valence-band top, (+1/0) lies 1.11 eV above the valence-band top, (0/−3) lies 0.87 eV below the conduction-band bottom and (−3/−4) lies 0.52 eV below the conduction-band bottom."]}, "run_times": {"this_property": ["Our DFT code, r²SCAN single point (12 atoms, 4×4×4 k-mesh): 4 s on 4 vCPUs (AMD EPYC).", "Our DFT code, HSE06 single point (12 atoms, 4×4×4 k-mesh): 16 s on 16 vCPUs (AMD EPYC).", "Our DFT code, r²SCAN single point with band energies (12 atoms, 5×5×5 k-mesh, bands at 4 k-points): 7 s on 4 vCPUs (AMD EPYC).", "Our DFT code, r²SCAN DFPT Γ-point phonons, permittivity and Born charges with their ground state (12 atoms, 108 k-points, further k-points of its own for the field's response): 29 s on 16 vCPUs (AMD EPYC).", "pydefect, finite-size charge corrections, 68 runs: 2 to 5 s each on 4 vCPUs, summing to 2.8 min.", "Its runs, timed or not, include those on the perfect crystal, and the semilocal search for the defect's structures."]}}